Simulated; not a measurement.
{"formula": "C15H17N3O3S", "space_group": "P-1", "property": "effective masses", "method": {"name": "r²SCAN+rVV10 without spin–orbit coupling or phonons, as the bare bands' conductivity masses, averaged over each edge's carriers at 300 K", "program": "The DFT code and BoltzTraP2 26.3.1", "known_error": "We have no test on crystals of molecules or on bands as narrow as its electrons', whose masses depend strongly on the functional, and whose real carriers often hop as small polarons."}, "notes": ["A carrier's mass is the harmonic mean over directions.", "The distance to the next band is the least at one k-point, among the states within 0.1 eV of the edge.", "A density-of-states mass gives the effective density of states at 300 K, and can lie under the conductivity mass where a band isn't parabolic.", "Values are capped at 50 mₑ. A heavier mass is only rough, and the interpolation's noise can make it far too light.", "Coordinates of k are in the reciprocal axes of the conventional cell.", "The remaining notes are on the crystal's structure and ground state.", "In a crystal of molecules, the gap in r²SCAN+rVV10 was typically 35 to 45% narrower than by G₀W₀ in our tests."], "values": {"electron_mass_mₑ": 13, "electron_masses_by_direction_mₑ": {"at 7° from a": 5.9, "at 16° from the normal to the ac plane": 30, "at 14° from the normal to the ab plane": 47}, "electron_density_of_states_mass_mₑ": 11, "effective_density_of_conduction_states_at_300_K_per_cm3": 9.1e+20, "conduction_bottom_at": "Γ", "distance_to_the_next_conduction_band_eV": 0.0, "hole_mass_mₑ": 1.9, "hole_masses_by_direction_mₑ": {"at 3° from a": 0.73, "at 3° from the normal to the ac plane": 5.2, "normal to the ab plane": "over 50"}, "hole_density_of_states_mass_mₑ": 3.2, "effective_density_of_valence_states_at_300_K_per_cm3": 1.5e+20, "valence_top_at": "zone-boundary point k = (0.5, 0, 0.5)", "distance_to_the_next_valence_band_eV": 0.01}, "structure": {"cell": {"a": 7.512, "b": 7.816, "c": 13.033, "alpha": 87.01, "beta": 87.03, "gamma": 67.58}, "sites": [["C", "2i", 0.0065, 0.3588, 0.4024], ["C", "2i", 0.0196, 0.7986, 0.3069], ["C", "2i", 0.0478, 0.6926, 0.2198], ["C", "2i", 0.0524, 0.1459, 0.1506], ["C", "2i", 0.0755, 0.6794, 0.6933], ["C", "2i", 0.1146, 0.2841, 0.8378], ["C", "2i", 0.1696, 0.7879, 0.3681], ["C", "2i", 0.2363, 0.5669, 0.1968], ["C", "2i", 0.2972, 0.1653, 0.8107], ["C", "2i", 0.3251, 0.0568, 0.7186], ["C", "2i", 0.3546, 0.6636, 0.3424], ["C", "2i", 0.387, 0.5506, 0.257], ["C", "2i", 0.4424, 0.2788, 0.9546], ["C", "2i", 0.4621, 0.1464, 0.8718], ["C", "2i", 0.4821, 0.7493, 0.4853], ["H", "2i", 0.0879, 0.2307, 0.4452], ["H", "2i", 0.1102, 0.5557, 0.5472], ["H", "2i", 0.1024, 0.432, 0.3828], ["H", "2i", 0.0907, 0.3644, 0.9062], ["H", "2i", 0.1395, 0.8751, 0.4336], ["H", "2i", 0.1599, 0.5498, 0.7336], ["H", "2i", 0.1734, 0.7513, 0.6743], ["H", "2i", 0.1984, 0.9578, 0.0401], ["H", "2i", 0.2185, 0.1564, 0.263], ["H", "2i", 0.2608, 0.4814, 0.1306], ["H", "2i", 0.3284, 0.4135, 0.9396], ["H", "2i", 0.4143, 0.2238, 0.0299], ["H", "2i", 0.3883, 0.7142, 0.542], ["H", "2i", 0.3765, 0.2879, 0.4832], ["H", "2i", 0.4231, 0.8971, 0.4652], ["H", "2i", 0.4239, 0.6981, 0.0414], ["H", "2i", 0.4687, 0.5475, 0.7608], ["O", "2i", 0.1599, 0.0839, 0.6646], ["O", "2i", 0.4722, 0.9478, 0.6806], ["O", "2i", 0.489, 0.3577, 0.6045], ["N", "2i", 0.0798, 0.2074, 0.2395], ["N", "2i", 0.2148, 0.0239, 0.1032], ["N", "2i", 0.3794, 0.9883, 0.1518], ["S", "2i", 0.1652, 0.7896, 0.9015]], "relaxed_in": "r²SCAN+rVV10", "starting_structure": "a measured one from the Crystallography Open Database"}, "ground_state": {"method": "r²SCAN+rVV10", "program": "dft", "energy_above_hull_meV_per_atom": 220, "magnetic_order": "none"}, "notes_on_the_results": {"notes": ["Holes, whose edge lies at the zone-boundary point k = (0.5, 0, 0.5): 0.73 mₑ at 3° from a, 5.17 at 3° from the normal to the ac plane and 470 normal to the ab plane, with a harmonic mean of 1.92. Their density-of-states mass, with all bands and valleys, is 3.23 mₑ. At the edge's own wavevector, the next band lies 0.08 eV lower. Among the states within 0.1 eV of the edge, that vertical distance falls to about 0.01 eV.", "The remaining notes are on the crystal's structure and ground state.", "Its volume ends 7% smaller than in the measured structure from which it began. The calculation leaves out thermal and zero-point expansion."]}, "run_times": {"this_property": ["r²SCAN+rVV10 single point with band energies, 6 runs (78 atoms, 18 k-points): from 13 s (bands at 1 k-point) to 2.1 min (bands at 320 k-points) on 16 vCPUs, summing to 6.0 min.", "BoltzTraP2, band interpolation and Boltzmann transport (78 atoms, 5 bands, 557 irreducible k-points): 5 s on 4 vCPUs (Intel Xeon).", "Together these used 97 vCPU-minutes."]}}